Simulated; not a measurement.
{"formula": "Ba4Ag3Ge20", "space_group": "Pm-3n", "property": "sound speeds, the Debye temperature, and rough estimates of the thermal conductivity", "method": {"name": "Christoffel's equation for sound, starting from the crystal as relaxed in vdW-DF3-opt2", "program": "VASP 6.6.1", "in_general": "The elastic constants, from strained cells in the ground state's own method, give the speeds and the Debye temperature. Cahill's model gives the conductivity of a glass, and Slack's formula a rough one for the crystal, with no scattering calculated and the anharmonicity guessed from Poisson's ratio. In our test on 51 measured crystals, with r²SCAN's elastic constants, Slack's was typically off by a factor of 2.6, either way. The ground state's own program gives the stresses. Our own scripts fit the elastic constants to them, and apply the published formulas."}, "values": {"longitudinal_sound_speed_of_a_polycrystal_in_km/s": null, "shear_sound_speed_of_a_polycrystal_in_km/s": null, "Debye_mean_of_the_sound_speeds_in_km/s": null, "highest_sound_speed_in_any_direction_in_km/s": null, "lowest_sound_speed_in_any_direction_in_km/s": null, "acoustic_impedance_of_a_polycrystal_in_MRayl": null, "Debye_temperature_from_the_elastic_constants_in_K": null, "least_lattice_thermal_conductivity_at_300_K_by_Cahill's_model_in_W/(m_K)": null, "lattice_thermal_conductivity_at_300_K_by_Slack's_formula_in_W/(m_K)": null}, "structure": {"cell": {"a": 10.885}, "sites": [["Ba", "2a", 0, 0, 0], ["Ba", "6c", 0.25, 0, 0.5], ["Ag", "6d", 0.25, 0.5, 0], ["Ge", "16i", 0.183, 0.183, 0.183], ["Ge", "24k", 0, 0.1153, 0.3082]], "relaxed_in": "vdW-DF3-opt2", "starting_structure": "a calculated one from the Materials Project"}, "notes_on_the_results": {"notes": ["Sound, from the elastic constants by VASP's vdW-DF3-opt2: not settled, since a strained cell's calculation failed."]}, "run_times": {"this_calculation": ["The learned potential PET-OMat, finite-difference Hessian to precondition DFT's relaxation (54 atoms): 18 s on 4 vCPUs (AMD EPYC).", "VASP, vdW-DF3-opt2 relaxation in a fixed cell for the elastic constants, unfinished (54 atoms, 6×6×6 k-mesh): 5.0 h on 32 vCPUs (Intel Xeon).", "Together these used 160 vCPU-hours."]}}